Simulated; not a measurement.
{"series": "A molecule breaks one of a surface atom's bonds (the etchant: CH₃F; the proton's relay: none; the atom's end groups: F₂; the atom's bonds to the solid: 2; the kind of bond: one to the solid)", "what_changes": "the surface and its site", "about": "These values are gathered from the members' own records, and the series may have further members that aren't given here. A pair of members is compared in the methods that have both. The methods disagree on it if two put it in opposite orders, each by more than any stated margin, and it's otherwise too close to tell if one is within that margin. Signs are counted likewise. A percentage is null where the mean size is within the margin. Agreement between methods doesn't show that they're right.", "quantities": [{"quantity": "the barrier from the lowest earlier minimum on the surface to the saddle, in eV", "methods_and_checks": ["Plane-wave PAW DFT on slabs in VASP 6.6.1, with no zero-point terms. A learned potential proposed the structures, r²SCAN+rVV10 converged them, and any other method is a single point on those. Where 17 saddles from the same search were set against experiments, mostly for small molecules on silicon and metals, r²SCAN+rVV10's energy from the gas was off by 0.38 eV on average (70% of their mean size), and too low in 16. Against seven measured activation energies of eliminations from silanes, halodisilanes and germanes in the gas, r²SCAN+rVV10 with zero-point terms was off by 0.18 eV on average (8%), and missed our mark on the changes between like reactions (0.28 eV off, or about 100% of their mean size). On those molecules ωB97M-V (7%) and CCSD(T) (5%) met our marks. The highest step of one atom's removal didn't predict the measured activation energies of eight whole etches of Si and SiO₂, and missed our mark. Three of those, all by halogens or their atoms, had a stage for which no path to a stable product was found, and the other five were off by 0.8 eV on average (about 80%). These checks, and any counts of repeated searches, are from calculations in our DFT code, another code. The quickest 26 of 28 steps that were searched afresh in both codes had the same sort of outcome, though in one a search found only a part of the path. Their r²SCAN+rVV10 barriers and other energies differed by a mean 0.018 eV (under 2%), and by at most 0.05 eV but for two reaction energies (0.13 and 0.28 eV), whose searches probably found different products. The other 2 weren't compared. RPBE has no dispersion term, so can put a state that dispersion binds, as it does a large adsorbed molecule, far too high. The methods' agreement is therefore also counted without it. A value “on a cluster” is a hybrid's on the slab, corrected to the named method on a cluster that is cut from it, and so isn't independent of that hybrid's."], "members": [{"member": "amorphous SiO₂ with 4.1 F per nm²; site 2; (*O)₂SiF₂; bond to *O (a back bond)", "note": "Its own record lists a doubt.", "r²SCAN+rVV10": 2.36, "CCSD(T) on a cluster": 2.66, "HSE06-D3(BJ)": 2.62, "rev-vdW-DF2": 2.29, "RPBE": 2.54, "ωB97M-V on a cluster": 2.52}, {"member": "α-quartz SiO₂(0001) with 9.7 F per nm²; site 1; (*O)₂SiF₂; bond to *O (a back bond)", "note": "Its own record lists a doubt.", "r²SCAN+rVV10": 2.68, "CCSD(T) on a cluster": 3.03, "HSE06-D3(BJ)": 2.99, "rev-vdW-DF2": 2.64, "RPBE": 3.2, "ωB97M-V on a cluster": 2.91}, {"member": "α-quartz SiO₂(0001) with 9.7 geminal silanols per nm²; site 1; (*O)₂SiF₂; bond to *O (a back bond)", "r²SCAN+rVV10": 3.14, "CCSD(T) on a cluster": 3.55, "HSE06-D3(BJ)": 3.52, "rev-vdW-DF2": 3.13, "RPBE": 3.85, "ωB97M-V on a cluster": 3.4}], "agreement": {"margin": 0.03, "all methods but CCSD(T) on a cluster and RPBE and ωB97M-V on a cluster": {"on_each_member's_sign": {"agree": 3, "disagree": 0}, "on_each_pair's_order": {"agree": 3, "disagree": 0}}, "all methods": {"on_each_member's_sign": {"agree": 3, "disagree": 0}, "on_each_pair's_order": {"agree": 3, "disagree": 0}}, "HSE06-D3(BJ) against r²SCAN+rVV10": {"on_each_member's_sign": {"agree": 3, "disagree": 0}, "on_each_pair's_order": {"agree": 3, "disagree": 0}, "mean_difference": 0.317, "mean_absolute_difference_as_percent_of_the_mean_size": 11.6, "mean_absolute_difference_in_changes_between_members_as_percent_of_their_mean_size": 15.4}, "rev-vdW-DF2 against r²SCAN+rVV10": {"on_each_member's_sign": {"agree": 3, "disagree": 0}, "on_each_pair's_order": {"agree": 3, "disagree": 0}, "mean_difference": -0.04, "mean_absolute_difference_as_percent_of_the_mean_size": 1.5, "mean_absolute_difference_in_changes_between_members_as_percent_of_their_mean_size": 7.7}, "CCSD(T) on a cluster against r²SCAN+rVV10": {"on_each_member's_sign": {"agree": 3, "disagree": 0}, "on_each_pair's_order": {"agree": 3, "disagree": 0}, "mean_difference": 0.353, "mean_absolute_difference_as_percent_of_the_mean_size": 13.0, "mean_absolute_difference_in_changes_between_members_as_percent_of_their_mean_size": 14.1}, "RPBE against r²SCAN+rVV10": {"on_each_member's_sign": {"agree": 3, "disagree": 0}, "on_each_pair's_order": {"agree": 3, "disagree": 0}, "mean_difference": 0.47, "mean_absolute_difference_as_percent_of_the_mean_size": 17.2, "mean_absolute_difference_in_changes_between_members_as_percent_of_their_mean_size": 67.9}, "ωB97M-V on a cluster against r²SCAN+rVV10": {"on_each_member's_sign": {"agree": 3, "disagree": 0}, "on_each_pair's_order": {"agree": 3, "disagree": 0}, "mean_difference": 0.217, "mean_absolute_difference_as_percent_of_the_mean_size": 7.9, "mean_absolute_difference_in_changes_between_members_as_percent_of_their_mean_size": 12.8}}}, {"quantity": "the largest rise on the whole way from the reactants to the products, any desorption included, in eV", "methods_and_checks": ["Plane-wave PAW DFT on slabs in VASP 6.6.1, with no zero-point terms. A learned potential proposed the structures, r²SCAN+rVV10 converged them, and any other method is a single point on those. Where 17 saddles from the same search were set against experiments, mostly for small molecules on silicon and metals, r²SCAN+rVV10's energy from the gas was off by 0.38 eV on average (70% of their mean size), and too low in 16. Against seven measured activation energies of eliminations from silanes, halodisilanes and germanes in the gas, r²SCAN+rVV10 with zero-point terms was off by 0.18 eV on average (8%), and missed our mark on the changes between like reactions (0.28 eV off, or about 100% of their mean size). On those molecules ωB97M-V (7%) and CCSD(T) (5%) met our marks. The highest step of one atom's removal didn't predict the measured activation energies of eight whole etches of Si and SiO₂, and missed our mark. Three of those, all by halogens or their atoms, had a stage for which no path to a stable product was found, and the other five were off by 0.8 eV on average (about 80%). These checks, and any counts of repeated searches, are from calculations in our DFT code, another code. The quickest 26 of 28 steps that were searched afresh in both codes had the same sort of outcome, though in one a search found only a part of the path. Their r²SCAN+rVV10 barriers and other energies differed by a mean 0.018 eV (under 2%), and by at most 0.05 eV but for two reaction energies (0.13 and 0.28 eV), whose searches probably found different products. The other 2 weren't compared. RPBE has no dispersion term, so can put a state that dispersion binds, as it does a large adsorbed molecule, far too high. The methods' agreement is therefore also counted without it. A value “on a cluster” is a hybrid's on the slab, corrected to the named method on a cluster that is cut from it, and so isn't independent of that hybrid's."], "members": [{"member": "amorphous SiO₂ with 4.1 F per nm²; site 2; (*O)₂SiF₂; bond to *O (a back bond)", "note": "Its own record lists a doubt.", "r²SCAN+rVV10": 2.36, "CCSD(T) on a cluster": 2.66, "HSE06-D3(BJ)": 2.62, "rev-vdW-DF2": 2.29, "RPBE": 2.8, "ωB97M-V on a cluster": 2.52}, {"member": "α-quartz SiO₂(0001) with 9.7 F per nm²; site 1; (*O)₂SiF₂; bond to *O (a back bond)", "note": "Its own record lists a doubt.", "r²SCAN+rVV10": 2.68, "CCSD(T) on a cluster": 3.03, "HSE06-D3(BJ)": 2.99, "rev-vdW-DF2": 2.64, "RPBE": 3.34, "ωB97M-V on a cluster": 2.91}, {"member": "α-quartz SiO₂(0001) with 9.7 geminal silanols per nm²; site 1; (*O)₂SiF₂; bond to *O (a back bond)", "r²SCAN+rVV10": 3.14, "CCSD(T) on a cluster": 3.55, "HSE06-D3(BJ)": 3.52, "rev-vdW-DF2": 3.13, "RPBE": 3.85, "ωB97M-V on a cluster": 3.4}], "agreement": {"margin": 0.03, "all methods but CCSD(T) on a cluster and RPBE and ωB97M-V on a cluster": {"on_each_member's_sign": {"agree": 3, "disagree": 0}, "on_each_pair's_order": {"agree": 3, "disagree": 0}}, "all methods": {"on_each_member's_sign": {"agree": 3, "disagree": 0}, "on_each_pair's_order": {"agree": 3, "disagree": 0}}, "HSE06-D3(BJ) against r²SCAN+rVV10": {"on_each_member's_sign": {"agree": 3, "disagree": 0}, "on_each_pair's_order": {"agree": 3, "disagree": 0}, "mean_difference": 0.317, "mean_absolute_difference_as_percent_of_the_mean_size": 11.6, "mean_absolute_difference_in_changes_between_members_as_percent_of_their_mean_size": 15.4}, "rev-vdW-DF2 against r²SCAN+rVV10": {"on_each_member's_sign": {"agree": 3, "disagree": 0}, "on_each_pair's_order": {"agree": 3, "disagree": 0}, "mean_difference": -0.04, "mean_absolute_difference_as_percent_of_the_mean_size": 1.5, "mean_absolute_difference_in_changes_between_members_as_percent_of_their_mean_size": 7.7}, "CCSD(T) on a cluster against r²SCAN+rVV10": {"on_each_member's_sign": {"agree": 3, "disagree": 0}, "on_each_pair's_order": {"agree": 3, "disagree": 0}, "mean_difference": 0.353, "mean_absolute_difference_as_percent_of_the_mean_size": 13.0, "mean_absolute_difference_in_changes_between_members_as_percent_of_their_mean_size": 14.1}, "RPBE against r²SCAN+rVV10": {"on_each_member's_sign": {"agree": 3, "disagree": 0}, "on_each_pair's_order": {"agree": 3, "disagree": 0}, "mean_difference": 0.603, "mean_absolute_difference_as_percent_of_the_mean_size": 22.1, "mean_absolute_difference_in_changes_between_members_as_percent_of_their_mean_size": 34.6}, "ωB97M-V on a cluster against r²SCAN+rVV10": {"on_each_member's_sign": {"agree": 3, "disagree": 0}, "on_each_pair's_order": {"agree": 3, "disagree": 0}, "mean_difference": 0.217, "mean_absolute_difference_as_percent_of_the_mean_size": 7.9, "mean_absolute_difference_in_changes_between_members_as_percent_of_their_mean_size": 12.8}}}, {"quantity": "the saddle's energy from the gas, in eV", "methods_and_checks": ["Plane-wave PAW DFT on slabs in VASP 6.6.1, with no zero-point terms. A learned potential proposed the structures, r²SCAN+rVV10 converged them, and any other method is a single point on those. Where 17 saddles from the same search were set against experiments, mostly for small molecules on silicon and metals, r²SCAN+rVV10's energy from the gas was off by 0.38 eV on average (70% of their mean size), and too low in 16. Against seven measured activation energies of eliminations from silanes, halodisilanes and germanes in the gas, r²SCAN+rVV10 with zero-point terms was off by 0.18 eV on average (8%), and missed our mark on the changes between like reactions (0.28 eV off, or about 100% of their mean size). On those molecules ωB97M-V (7%) and CCSD(T) (5%) met our marks. The highest step of one atom's removal didn't predict the measured activation energies of eight whole etches of Si and SiO₂, and missed our mark. Three of those, all by halogens or their atoms, had a stage for which no path to a stable product was found, and the other five were off by 0.8 eV on average (about 80%). These checks, and any counts of repeated searches, are from calculations in our DFT code, another code. The quickest 26 of 28 steps that were searched afresh in both codes had the same sort of outcome, though in one a search found only a part of the path. Their r²SCAN+rVV10 barriers and other energies differed by a mean 0.018 eV (under 2%), and by at most 0.05 eV but for two reaction energies (0.13 and 0.28 eV), whose searches probably found different products. The other 2 weren't compared. RPBE has no dispersion term, so can put a state that dispersion binds, as it does a large adsorbed molecule, far too high. The methods' agreement is therefore also counted without it. A value “on a cluster” is a hybrid's on the slab, corrected to the named method on a cluster that is cut from it, and so isn't independent of that hybrid's."], "members": [{"member": "amorphous SiO₂ with 4.1 F per nm²; site 2; (*O)₂SiF₂; bond to *O (a back bond)", "note": "Its own record lists a doubt.", "r²SCAN+rVV10": 2.02, "CCSD(T) on a cluster": 2.38, "HSE06-D3(BJ)": 2.33, "rev-vdW-DF2": 2.0, "RPBE": 2.8, "ωB97M-V on a cluster": 2.22}, {"member": "α-quartz SiO₂(0001) with 9.7 F per nm²; site 1; (*O)₂SiF₂; bond to *O (a back bond)", "note": "Its own record lists a doubt.", "r²SCAN+rVV10": 2.44, "CCSD(T) on a cluster": 2.85, "HSE06-D3(BJ)": 2.83, "rev-vdW-DF2": 2.46, "RPBE": 3.34, "ωB97M-V on a cluster": 2.71}, {"member": "α-quartz SiO₂(0001) with 9.7 geminal silanols per nm²; site 1; (*O)₂SiF₂; bond to *O (a back bond)", "r²SCAN+rVV10": 2.7, "CCSD(T) on a cluster": 3.14, "HSE06-D3(BJ)": 3.12, "rev-vdW-DF2": 2.73, "RPBE": 3.76, "ωB97M-V on a cluster": 2.99}], "agreement": {"margin": 0.03, "all methods but CCSD(T) on a cluster and RPBE and ωB97M-V on a cluster": {"on_each_member's_sign": {"agree": 3, "disagree": 0}, "on_each_pair's_order": {"agree": 3, "disagree": 0}}, "all methods": {"on_each_member's_sign": {"agree": 3, "disagree": 0}, "on_each_pair's_order": {"agree": 3, "disagree": 0}}, "HSE06-D3(BJ) against r²SCAN+rVV10": {"on_each_member's_sign": {"agree": 3, "disagree": 0}, "on_each_pair's_order": {"agree": 3, "disagree": 0}, "mean_difference": 0.373, "mean_absolute_difference_as_percent_of_the_mean_size": 15.6, "mean_absolute_difference_in_changes_between_members_as_percent_of_their_mean_size": 16.2}, "rev-vdW-DF2 against r²SCAN+rVV10": {"on_each_member's_sign": {"agree": 3, "disagree": 0}, "on_each_pair's_order": {"agree": 3, "disagree": 0}, "mean_difference": 0.01, "mean_absolute_difference_as_percent_of_the_mean_size": 1.0, "mean_absolute_difference_in_changes_between_members_as_percent_of_their_mean_size": 7.4}, "CCSD(T) on a cluster against r²SCAN+rVV10": {"on_each_member's_sign": {"agree": 3, "disagree": 0}, "on_each_pair's_order": {"agree": 3, "disagree": 0}, "mean_difference": 0.403, "mean_absolute_difference_as_percent_of_the_mean_size": 16.9, "mean_absolute_difference_in_changes_between_members_as_percent_of_their_mean_size": 11.8}, "RPBE against r²SCAN+rVV10": {"on_each_member's_sign": {"agree": 3, "disagree": 0}, "on_each_pair's_order": {"agree": 3, "disagree": 0}, "mean_difference": 0.913, "mean_absolute_difference_as_percent_of_the_mean_size": 38.3, "mean_absolute_difference_in_changes_between_members_as_percent_of_their_mean_size": 41.2}, "ωB97M-V on a cluster against r²SCAN+rVV10": {"on_each_member's_sign": {"agree": 3, "disagree": 0}, "on_each_pair's_order": {"agree": 3, "disagree": 0}, "mean_difference": 0.253, "mean_absolute_difference_as_percent_of_the_mean_size": 10.6, "mean_absolute_difference_in_changes_between_members_as_percent_of_their_mean_size": 13.2}}}, {"quantity": "the adsorption energy, in eV", "methods_and_checks": ["Plane-wave PAW DFT on slabs in VASP 6.6.1, with no zero-point terms. A learned potential proposed the structures, r²SCAN+rVV10 converged them, and any other method is a single point on those. Where 17 saddles from the same search were set against experiments, mostly for small molecules on silicon and metals, r²SCAN+rVV10's energy from the gas was off by 0.38 eV on average (70% of their mean size), and too low in 16. Against seven measured activation energies of eliminations from silanes, halodisilanes and germanes in the gas, r²SCAN+rVV10 with zero-point terms was off by 0.18 eV on average (8%), and missed our mark on the changes between like reactions (0.28 eV off, or about 100% of their mean size). On those molecules ωB97M-V (7%) and CCSD(T) (5%) met our marks. The highest step of one atom's removal didn't predict the measured activation energies of eight whole etches of Si and SiO₂, and missed our mark. Three of those, all by halogens or their atoms, had a stage for which no path to a stable product was found, and the other five were off by 0.8 eV on average (about 80%). These checks, and any counts of repeated searches, are from calculations in our DFT code, another code. The quickest 26 of 28 steps that were searched afresh in both codes had the same sort of outcome, though in one a search found only a part of the path. Their r²SCAN+rVV10 barriers and other energies differed by a mean 0.018 eV (under 2%), and by at most 0.05 eV but for two reaction energies (0.13 and 0.28 eV), whose searches probably found different products. The other 2 weren't compared. RPBE has no dispersion term, so can put a state that dispersion binds, as it does a large adsorbed molecule, far too high. The methods' agreement is therefore also counted without it. A value “on a cluster” is a hybrid's on the slab, corrected to the named method on a cluster that is cut from it, and so isn't independent of that hybrid's."], "members": [{"member": "amorphous SiO₂ with 4.1 F per nm²; site 2; (*O)₂SiF₂; bond to *O (a back bond)", "note": "Its own record lists a doubt.", "r²SCAN+rVV10": -0.35, "CCSD(T) on a cluster": -0.29, "HSE06-D3(BJ)": -0.3, "rev-vdW-DF2": -0.29, "RPBE": 0.26, "ωB97M-V on a cluster": -0.29}, {"member": "α-quartz SiO₂(0001) with 9.7 F per nm²; site 1; (*O)₂SiF₂; bond to *O (a back bond)", "note": "Its own record lists a doubt.", "r²SCAN+rVV10": -0.25, "CCSD(T) on a cluster": -0.18, "HSE06-D3(BJ)": -0.16, "rev-vdW-DF2": -0.18, "RPBE": 0.14, "ωB97M-V on a cluster": -0.2}, {"member": "α-quartz SiO₂(0001) with 9.7 geminal silanols per nm²; site 1; (*O)₂SiF₂; bond to *O (a back bond)", "r²SCAN+rVV10": -0.44, "CCSD(T) on a cluster": -0.41, "HSE06-D3(BJ)": -0.4, "rev-vdW-DF2": -0.41, "RPBE": -0.09, "ωB97M-V on a cluster": -0.4}], "agreement": {"margin": 0.03, "all methods but CCSD(T) on a cluster and RPBE and ωB97M-V on a cluster": {"on_each_member's_sign": {"agree": 3, "disagree": 0}, "on_each_pair's_order": {"agree": 3, "disagree": 0}}, "all methods": {"on_each_member's_sign": {"agree": 1, "disagree": 2}, "on_each_pair's_order": {"agree": 2, "disagree": 1}}, "HSE06-D3(BJ) against r²SCAN+rVV10": {"on_each_member's_sign": {"agree": 3, "disagree": 0}, "on_each_pair's_order": {"agree": 3, "disagree": 0}, "mean_difference": 0.06, "mean_absolute_difference_as_percent_of_the_mean_size": 17.3, "mean_absolute_difference_in_changes_between_members_as_percent_of_their_mean_size": 26.3}, "rev-vdW-DF2 against r²SCAN+rVV10": {"on_each_member's_sign": {"agree": 3, "disagree": 0}, "on_each_pair's_order": {"agree": 3, "disagree": 0}, "mean_difference": 0.0533, "mean_absolute_difference_as_percent_of_the_mean_size": 15.4, "mean_absolute_difference_in_changes_between_members_as_percent_of_their_mean_size": 21.1}, "CCSD(T) on a cluster against r²SCAN+rVV10": {"on_each_member's_sign": {"agree": 3, "disagree": 0}, "on_each_pair's_order": {"agree": 3, "disagree": 0}, "mean_difference": 0.0533, "mean_absolute_difference_as_percent_of_the_mean_size": 15.4, "mean_absolute_difference_in_changes_between_members_as_percent_of_their_mean_size": 21.1}, "RPBE against r²SCAN+rVV10": {"on_each_member's_sign": {"agree": 1, "disagree": 2}, "on_each_pair's_order": {"agree": 2, "disagree": 1}, "mean_difference": 0.45, "mean_absolute_difference_as_percent_of_the_mean_size": 129.8, "mean_absolute_difference_in_changes_between_members_as_percent_of_their_mean_size": 136.8}, "ωB97M-V on a cluster against r²SCAN+rVV10": {"on_each_member's_sign": {"agree": 3, "disagree": 0}, "on_each_pair's_order": {"agree": 3, "disagree": 0}, "mean_difference": 0.05, "mean_absolute_difference_as_percent_of_the_mean_size": 14.4, "mean_absolute_difference_in_changes_between_members_as_percent_of_their_mean_size": 10.5}}}, {"quantity": "the reaction energy, in eV", "methods_and_checks": ["Plane-wave PAW DFT on slabs in VASP 6.6.1, with no zero-point terms. A learned potential proposed the structures, r²SCAN+rVV10 converged them, and any other method is a single point on those. Where 17 saddles from the same search were set against experiments, mostly for small molecules on silicon and metals, r²SCAN+rVV10's energy from the gas was off by 0.38 eV on average (70% of their mean size), and too low in 16. Against seven measured activation energies of eliminations from silanes, halodisilanes and germanes in the gas, r²SCAN+rVV10 with zero-point terms was off by 0.18 eV on average (8%), and missed our mark on the changes between like reactions (0.28 eV off, or about 100% of their mean size). On those molecules ωB97M-V (7%) and CCSD(T) (5%) met our marks. The highest step of one atom's removal didn't predict the measured activation energies of eight whole etches of Si and SiO₂, and missed our mark. Three of those, all by halogens or their atoms, had a stage for which no path to a stable product was found, and the other five were off by 0.8 eV on average (about 80%). These checks, and any counts of repeated searches, are from calculations in our DFT code, another code. The quickest 26 of 28 steps that were searched afresh in both codes had the same sort of outcome, though in one a search found only a part of the path. Their r²SCAN+rVV10 barriers and other energies differed by a mean 0.018 eV (under 2%), and by at most 0.05 eV but for two reaction energies (0.13 and 0.28 eV), whose searches probably found different products. The other 2 weren't compared. RPBE has no dispersion term, so can put a state that dispersion binds, as it does a large adsorbed molecule, far too high. The methods' agreement is therefore also counted without it. A value “on a cluster” is a hybrid's on the slab, corrected to the named method on a cluster that is cut from it, and so isn't independent of that hybrid's."], "members": [{"member": "amorphous SiO₂ with 4.1 F per nm²; site 2; (*O)₂SiF₂; bond to *O (a back bond)", "note": "Its own record lists a doubt.", "r²SCAN+rVV10": -0.32, "CCSD(T) on a cluster": -0.3, "HSE06-D3(BJ)": -0.25, "rev-vdW-DF2": -0.24, "RPBE": 0.37, "ωB97M-V on a cluster": -0.29}, {"member": "α-quartz SiO₂(0001) with 9.7 F per nm²; site 1; (*O)₂SiF₂; bond to *O (a back bond)", "note": "Its own record lists a doubt. It's to the lowest product found, which is at another bond or site than the path. The path's own is +0.36 eV in r²SCAN+rVV10.", "r²SCAN+rVV10": 0.29, "HSE06-D3(BJ)": 0.43, "rev-vdW-DF2": 0.42, "RPBE": 1.08}, {"member": "α-quartz SiO₂(0001) with 9.7 geminal silanols per nm²; site 1; (*O)₂SiF₂; bond to *O (a back bond)", "note": "It's to the lowest product found, which is at another bond or site than the path. The path's own is +1.34 eV in r²SCAN+rVV10.", "r²SCAN+rVV10": 0.46, "HSE06-D3(BJ)": 0.65, "rev-vdW-DF2": 0.64, "RPBE": 1.44}], "agreement": {"margin": 0.03, "all methods but CCSD(T) on a cluster and RPBE and ωB97M-V on a cluster": {"on_each_member's_sign": {"agree": 3, "disagree": 0}, "on_each_pair's_order": {"agree": 3, "disagree": 0}}, "all methods": {"on_each_member's_sign": {"agree": 2, "disagree": 1}, "on_each_pair's_order": {"agree": 3, "disagree": 0}}, "HSE06-D3(BJ) against r²SCAN+rVV10": {"on_each_member's_sign": {"agree": 3, "disagree": 0}, "on_each_pair's_order": {"agree": 3, "disagree": 0}, "mean_difference": 0.133, "mean_absolute_difference_as_percent_of_the_mean_size": 37.4, "mean_absolute_difference_in_changes_between_members_as_percent_of_their_mean_size": 15.4}, "rev-vdW-DF2 against r²SCAN+rVV10": {"on_each_member's_sign": {"agree": 3, "disagree": 0}, "on_each_pair's_order": {"agree": 3, "disagree": 0}, "mean_difference": 0.13, "mean_absolute_difference_as_percent_of_the_mean_size": 36.4, "mean_absolute_difference_in_changes_between_members_as_percent_of_their_mean_size": 12.8}, "RPBE against r²SCAN+rVV10": {"on_each_member's_sign": {"agree": 2, "disagree": 1}, "on_each_pair's_order": {"agree": 3, "disagree": 0}, "mean_difference": 0.82, "mean_absolute_difference_as_percent_of_the_mean_size": 229.9, "mean_absolute_difference_in_changes_between_members_as_percent_of_their_mean_size": 37.2}}}]}